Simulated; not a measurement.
{"title": "A matched pair for the selective deposition of HfO₂: HfCpCl₃, with SiMe₂(NMe₂)₂ as the inhibitor, on Cu(111) and on HfO₂", "precursor": "HfCpCl₃ [trichloro(cyclopentadienyl)hafnium]", "inhibitor": "SiMe₂(NMe₂)₂ [bis(dimethylamino)dimethylsilane]", "co-reactant": "H₂O [water]", "series": ["Selective deposition: each precursor, after SiMe₂(NMe₂)₂ [bis(dimethylamino)dimethylsilane], on two surfaces. The first is bare Cu(111), and the second is amorphous HfO₂ with 6.7 OH per nm²", "Selective deposition: HfCpCl₃ [trichloro(cyclopentadienyl)hafnium], after each inhibitor, on two surfaces. The first is bare Cu(111), and the second is amorphous HfO₂ with 6.7 OH per nm²"], "method": "Plane-wave PAW DFT, on periodic slabs. Learned potentials quenched any glass and proposed the poses and paths, and r²SCAN+rVV10 refined the lowest, so it gives the structures, bond lengths and charges. The other functionals' energies are single points on those structures, with hybrids only where the slab has a gap. A lower pose or path may exist, and only a few sorts of first reaction were searched. On a layer those were up to three sorts at what is left of the surface, and one attack on the inhibitor.", "known_errors": "Such calculations failed our test of whether they predict a measured selectivity. A kinetic rule, which we fixed beforehand, turned their energies into a call of growth on one surface, on the other, or with no selectivity. It was right for 22 of 50 published cases (44%), where always saying “no selectivity” is right for 25. Of the 25 selective cases it got 6 and had 3 backwards, and it called 9 of the other 25 selective. Where all the functionals agreed it was right for 19 of 38. On 24 further cases it got 11, as does that same guess. This tests the slabs, the energies and that rule together, and says nothing of any one energy's accuracy. The simpler comparisons of rates that are given here weren't tested themselves, and neither they nor the methods' agreement should be read as a forecast of whether or where a film grows. Each surface is one small, ideal patch, which is taken to stay as it is. A rate is that of the most reactive site that was found, however scarce, so a face with few such sites can seem as reactive as one with many. Steps, grain boundaries, dirt, later reactions, the precursor's decomposition in the gas and the growth of nuclei are left out, so a ratio of first steps' rates isn't a film's selectivity. This method's transition states missed our check against measurements: r²SCAN+rVV10 put 18 of 19, mostly of small molecules on silicon and metals, lower against the gas than experiments do, and was off by 0.38 eV on average (76% of their mean size, or 3.7 decades in a rate at 250 °C), and rev-vdW-DF2 by 0.30 eV (59%). A second check judged r²SCAN+rVV10's mean errors by pass marks that we fixed beforehand. Its measurements are mostly of small molecules, and its desorptions mostly of weakly bound ones, near 200 K. The 55 free-energy barriers to desorption from metals were 22% off, mostly too high, which passes, but is no better than guessing one value for all (rev-vdW-DF2 was 30% off, mostly too low, and misses). Without Au and Ag r²SCAN+rVV10's error is 32%, which would miss. The 31 on bare oxides and graphite were 18% off, which passes (rev-vdW-DF2 was 29% off, and misses). The 20 prefactors of desorption were 1.5 decades off, mostly too high, which only just passes, but is no better than guessing one value for all. The 16 free-energy barriers to a first reaction on metals were 26% off, mostly too low, which misses (rev-vdW-DF2 was 26% off, mostly too low, and misses). The 14 free-energy barriers to a layer's decomposition on metals were 51% off, mostly too high, which misses, and is no better than guessing one value for all (rev-vdW-DF2 was 50% off, and misses). The worst was four times too high, in a perfect layer that left its fragments no free site, and 3 more layers gave no value. The 10 chances that a precursor reacts at a collision were 4.2 decades off, too high in 8, which misses, and is no better than guessing one value for all (rev-vdW-DF2 was 4.0 decades off, too high in 8, and misses). About half of those references are our estimates from the dose that saturates a face, whereas the calculation is for its best site. The 12 chances that H₂ or CH₄ reacts at a collision with a metal were 1.6 decades off, too high in 12, which passes (rev-vdW-DF2 was 1.0 decades off, too high in 10, and passes). The 43 full layers' densities were 27% off, which misses. On metals the outcome was right for 42 of 43 molecules that react on heating, and 18 of 27 that leave whole, which misses. Another 5 of its slowest cases hadn't ended. No rate was checked for a precursor of Mo, Ru or Hf, on a native oxide, or for any precursor on a layer.", "definitions": "Energies are electronic ones, in eV, with no zero-point term. A binding energy, a top and a reaction energy count from the surface and the molecule apart, and are negative where they lie lower. A reaction's top is its highest saddle, or what stands in for one, and its products may lie higher still. Its barrier is that top above the whole molecule's bound state, as it's given. No barrier was searched between that state and the gas or a path's start, so the desorption barrier is taken as the binding's size. A reaction's values are those of the site where its path was followed, and its product may lie lower at another. A table of the fastest reaction's rates takes each method's own fastest at each temperature. But on a layer each reaction's way in from the gas was followed too, and gives the top where it's the harder step. A layer's loss counts from the intact layer, with any co-reactant apart. It's that of one of the better-held molecules, so a weaker one may go sooner, and the last ones later. A method that has no value for it is given r²SCAN+rVV10's in the fates. Those and the uptakes are a freshly dosed layer's, before any co-reactant. A star marks what is bound to the surface, and ·H a molecule or ligand that has taken up a hydrogen.", "rates": {"about": "Rates are by transition-state theory, from each named method's energies on r²SCAN+rVV10's structures, with a value for each temperature. The spread is the range of the methods' logarithms. rev-vdW-DF2 and optB88-vdW are close kin, so their agreement shows little. Gases are ideal, with their translation, rigid rotation, symmetry number and spin. Calculated vibrations are r²SCAN+rVV10's harmonic ones, of the whole molecule and of the surface's light atoms that it engages. A small imaginary one counts as real, and any under 50 cm⁻¹ is raised to that. Estimated vibrations come from a rule of ours, which turns a gas's rigid motions into soft vibrations and is fitted to calculated ones, so their prefactors are only typical ones. On 919 calculated states, most of them outside that fit, it misses the free energy's thermal part by 12% on average (about 13-fold in a rate at 280 °C), and by far more with bulky ligands, so it's shifted to match a like calculated state where there is one. For a bulky precursor that is bonded or reacting on an insulator's layer, that shift instead comes from fits of ours to how tightly its structure is held, made on about 4,000 calculated states. With each face left out in turn, they miss those states' thermal part by 5% on average (about threefold in a rate at 250 °C). They're less sure in the most crowded states, and at a top that is no saddle. Every site is taken to cover 0.2 nm², to match the calculated one, to ignore its neighbours and to trap each molecule that strikes it while it's empty. Desorption follows from that by detailed balance. “At once” marks a constant over kT/h, about 10¹³ s⁻¹, where this theory fails and no spread is given. A reaction's rate is how fast an unreacted site is converted for good, if that were its only reaction. A product can fall back until its by-product leaves, or until a further step uses it up, which is assumed to take a second. Only the time that a site spends unreacted is counted, so a rate can exceed that step's. A layer's group that leaves as a molecule counts as lost only once it's in the gas. An H atom that splits off an arriving molecule on a metal is assumed not to return. The rate includes the wait for a molecule, so it can't exceed the collisions, and methods that all reach that limit may still differ on the barrier. Tunnelling, other conformers and a weakly bound molecule's free gliding are left out, so the spread isn't the whole error. These are single steps on an ideal face, and not rates of growth.", "celsius": [150, 250, 350], "pressures_Pa": {"precursor": 10, "inhibitor": 100, "co-reactant": 100}}, "surfaces": {"Cu(111)": {"is": "bare Cu(111)", "work_function_eV": {"r²SCAN+rVV10": 4.93}}, "HfO₂": {"is": "amorphous HfO₂ with 6.7 OH per nm²", "note": "This is one patch of 1.2 nm² of one glass, whose sites differ from each other and from other patches'.", "slab's_band_edges_from_the_vacuum_eV": {"r²SCAN+rVV10": {"highest_filled": -5.69, "lowest_empty": -1.4}, "HSE06-D3(BJ)": {"highest_filled": -6.39, "lowest_empty": -1.07}}}}, "precursor_on_the_clean_surfaces": {"Cu(111)": {"cell": "0.88 nm², 64 atoms before the gas, 4×4 k-points and 510 eV", "whole_molecule": {"held_by": "2 bonds between its Hf and the face's Cu and 4 bonds between its Cl and the face's Cu", "shortest_distances_Å": {"its Hf to the face's Cu": 2.65, "its Cl to the face's Cu": 2.46}, "its_most_stretched_bond": "Hf–Cl, by 10%", "bader_charge_of_the_bound_molecule_e": -0.16, "binding_energy_eV": {"r²SCAN+rVV10": -1.17, "rev-vdW-DF2": -0.66, "optB88-vdW": -0.73, "spread": "0.51 eV (44%)"}, "vibrations": "calculated", "desorption": {"log10_prefactor_per_second_at_250_C": 17.7, "log10_rate_constant_per_second": {"r²SCAN+rVV10": [5.0, 7.5, 9.1], "rev-vdW-DF2": [11.0, 12.3, "at once"], "optB88-vdW": [10.2, 11.7, 12.6], "spread": [6.0, 4.8, null]}}}, "fastest_reaction_by_r²SCAN+rVV10_at_250_C": {"equation": "HfCpCl₃ → Hf(C₅H₅)Cl₂* + Cl*", "doubts": ["Some of these results are doubtful; see the notes after them."], "sort": "scission of its Hf–Cl bond", "lengths_at_its_top_Å": {"Hf–Cl, parting": 2.96}, "bader_charge_of_the_gas's_atoms_at_its_end_e": -0.2, "reaction_energy_eV": {"r²SCAN+rVV10": -1.33, "rev-vdW-DF2": -0.76, "optB88-vdW": -0.83, "spread": "0.57 eV (43%)"}, "vibrations": "calculated", "log10_prefactor_per_second_at_250_C": 12.6, "notes_on_the_results": {"doubts": ["By r²SCAN+rVV10 at 250 °C its product mostly falls back, so its rate rests on the assumed further step, and would be higher if that is quicker, as when its parts move apart on the metal or one of them desorbs."]}}, "other_reactions": [{"equation": "HfCpCl₃ → HfCl₃* + C₅H₅*", "r²SCAN+rVV10": {"reaction_energy_eV": -1.06}, "notes_on_the_results": {"doubts": ["At 250 °C its product mostly falls back."]}}]}, "HfO₂": {"cell": "1.19 nm², 105 atoms before the gas, 1×1 k-points and 540 eV", "whole_molecule": {"held_by": "2 bonds between its Hf and the face's O, 1 bond between its Cl and the face's Hf and 2 hydrogen bonds between its Cl and the face's H", "shortest_distances_Å": {"its Hf to the face's O": 2.17, "its Cl to the face's Hf": 2.77, "its Cl to the face's H": 2.26}, "its_most_stretched_bond": "Hf–Cl, by 9%", "bader_charge_of_the_bound_molecule_e": -0.1, "binding_energy_eV": {"r²SCAN+rVV10": -2.4, "rev-vdW-DF2": -1.95, "optB88-vdW": -2.2, "HSE06-D3(BJ)": -2.55, "ωB97M-V": -2.57, "spread": "0.62 eV (26%)"}, "vibrations": "calculated", "desorption": {"log10_prefactor_per_second_at_250_C": 19.2, "log10_rate_constant_per_second": {"r²SCAN+rVV10": [-7.9, -2.7, 0.8], "rev-vdW-DF2": [-2.5, 1.7, 4.5], "optB88-vdW": [-5.5, -0.7, 2.4], "HSE06-D3(BJ)": [-9.7, -4.1, -0.4], "ωB97M-V": [-9.8, -4.3, -0.5], "spread": [7.3, 6.0, 5.0]}}}, "fastest_reaction_by_r²SCAN+rVV10_at_250_C": {"equation": "O–H* + HfCpCl₃ → O–HfCl₃* + CpH", "sort": "exchange of its C₅H₅ with the face's O–H", "lengths_at_its_top_Å": {"O–H, parting": 1.35, "H–C, forming": 1.31, "Hf–O, forming": 1.98}, "reaction_energy_with_the_by_product_in_the_gas_eV": {"r²SCAN+rVV10": -1.42, "rev-vdW-DF2": -1.22, "optB88-vdW": -1.41, "HSE06-D3(BJ)": -1.55, "ωB97M-V": -1.45, "spread": "0.33 eV (23%)"}, "desorption_barrier_of_the_by_product_eV": {"r²SCAN+rVV10": 0.31, "rev-vdW-DF2": 0.17, "optB88-vdW": 0.3, "HSE06-D3(BJ)": 0.27, "ωB97M-V": 0.35, "spread": "0.18 eV (58%)"}, "vibrations": "calculated", "log10_prefactor_per_second_at_250_C": 13.4}, "other_reactions": [{"equation": "HfCpCl₃ → Hf(C₅H₅)Cl₂* + Cl*", "r²SCAN+rVV10": {"reaction_energy_eV": -2.12}, "notes_on_the_results": {"doubts": ["At 250 °C its product mostly falls back."]}}, {"equation": "O–H* + HfCpCl₃ → O–Hf(C₅H₅)Cl₂* + HCl", "doubts": ["Some of these results are doubtful; see the notes after them."], "r²SCAN+rVV10": {"reaction_energy_with_the_by_product_in_the_gas_eV": -1.07}, "notes_on_the_results": {"doubts": ["Its top is a constrained structure, and no saddle."]}}]}}, "inhibitor_on_the_clean_surfaces": {"Cu(111)": {"cell": "0.88 nm², 64 atoms before the gas, 4×4 k-points and 510 eV", "whole_molecule": {"held_by": "no bond or hydrogen bond, going by distances", "shortest_distances_Å": {"its N to the face's Cu": 2.35}, "its_most_stretched_bond": "Si–N, by 3%", "bader_charge_of_the_bound_molecule_e": 0.01, "binding_energy_eV": {"r²SCAN+rVV10": -1.16, "rev-vdW-DF2": -0.77, "optB88-vdW": -0.94, "spread": "0.39 eV (34%)"}, "vibrations": "calculated", "desorption": {"log10_prefactor_per_second_at_250_C": 19.7, "log10_rate_constant_per_second": {"r²SCAN+rVV10": [6.9, 9.4, 11.0], "rev-vdW-DF2": [11.5, "at once", "at once"], "optB88-vdW": [9.5, 11.5, 12.8], "spread": [4.6, null, null]}}}, "fastest_reaction_by_r²SCAN+rVV10_at_250_C": {"equation": "SiMe₂(NMe₂)₂ → C₆H₁₇N₂Si* + H*, by C–H scission", "doubts": ["Some of these results are doubtful; see the notes after them."], "sort": "scission of one of its C–H bonds", "lengths_at_its_top_Å": {"C–H, parting": 1.96}, "bader_charge_of_the_gas's_atoms_at_its_end_e": -0.38, "reaction_energy_eV": {"r²SCAN+rVV10": -0.47, "rev-vdW-DF2": -0.07, "optB88-vdW": -0.18, "spread": "0.40 eV (85%)"}, "vibrations": "calculated", "log10_prefactor_per_second_at_250_C": 14.9, "notes_on_the_results": {"doubts": ["By r²SCAN+rVV10 at 250 °C its H could return within a second, so its rate holds only if that H is carried off.", "Its reaction energy is that of a lower form of the product, to which no way was calculated."]}}, "other_reactions": [{"equation": "SiMe₂(NMe₂)₂ → SiMe₂(NMe₂)* + NMe₂*", "doubts": ["Some of these results are doubtful; see the notes after them."], "r²SCAN+rVV10": {"reaction_energy_eV": -0.65}, "notes_on_the_results": {"doubts": ["At 250 °C its product mostly falls back.", "Another proposed path, which might be lower, came to nothing in DFT.", "On its path the molecule comes near its periodic image, so the values include that contact.", "Its reaction energy is that of a lower form of the product, to which no way was calculated."]}}]}, "HfO₂": {"cell": "1.19 nm², 105 atoms before the gas, 1×1 k-points and 540 eV", "whole_molecule": {"held_by": "1 bond between its N and the face's Hf", "shortest_distances_Å": {"its N to the face's Hf": 2.64}, "its_most_stretched_bond": "Si–N, by 5%", "bader_charge_of_the_bound_molecule_e": 0.03, "binding_energy_eV": {"r²SCAN+rVV10": -1.23, "rev-vdW-DF2": -0.95, "optB88-vdW": -1.27, "HSE06-D3(BJ)": -1.35, "ωB97M-V": -1.39, "spread": "0.44 eV (36%)"}, "vibrations": "calculated", "desorption": {"log10_prefactor_per_second_at_250_C": 19.9, "log10_rate_constant_per_second": {"r²SCAN+rVV10": [6.8, 9.3, 11.0], "rev-vdW-DF2": [10.1, 12.0, "at once"], "optB88-vdW": [6.4, 9.0, 10.7], "HSE06-D3(BJ)": [5.3, 8.1, 10.0], "ωB97M-V": [5.0, 7.8, 9.7], "spread": [5.1, 4.2, null]}}}, "fastest_reaction_by_r²SCAN+rVV10_at_250_C": {"equation": "O–H* + SiMe₂(NMe₂)₂ → O–SiMe₂(NMe₂)* + HNMe₂", "sort": "exchange of its NMe₂ with the face's O–H", "lengths_at_its_top_Å": {"O–H, parting": 1.02, "H–N, forming": 1.61, "Si–O, forming": 2.42}, "reaction_energy_with_the_by_product_in_the_gas_eV": {"r²SCAN+rVV10": -1.39, "rev-vdW-DF2": -1.27, "optB88-vdW": -1.4, "HSE06-D3(BJ)": -1.47, "ωB97M-V": -1.35, "spread": "0.20 eV (14%)"}, "desorption_barrier_of_the_by_product_eV": {"r²SCAN+rVV10": 0.76, "rev-vdW-DF2": 0.74, "optB88-vdW": 0.87, "HSE06-D3(BJ)": 0.85, "ωB97M-V": 0.75, "spread": "0.13 eV (17%)"}, "vibrations": "calculated", "log10_prefactor_per_second_at_250_C": 11.0}, "other_reactions": [{"equation": "SiMe₂(NMe₂)₂ → SiMe₂(NMe₂)* + NMe₂*", "doubts": ["Some of these results are doubtful; see the notes after them."], "r²SCAN+rVV10": {"reaction_energy_eV": -0.83}, "notes_on_the_results": {"doubts": ["At 250 °C its product mostly falls back.", "Its reaction energy is that of a lower form of the product, to which no way was calculated."]}}]}}, "inhibitor_layers": {"Cu(111)": {"form": "a layer of SiC₆H₁₇N₂ from SiMe₂(NMe₂)₂, held by C–Cu bonds (SiMe₂(NMe₂)₂ → SiC₆H₁₇N₂* + ½ H₂)", "molecules_in_the_cell": 3, "molecules_per_nm2": 2.0, "height_Å": 6.1, "bonds_to_the_face": {"C–Cu": {"for_each_molecule": 1.7, "mean_Å": 2.16}, "N–Cu": {"for_each_molecule": 0.7, "mean_Å": 2.19}}, "share_of_the_face_hidden_from_above": 0.95, "widest_opening_from_above_Å": 1.1, "widest_opening_with_one_missing_Å": 5.5, "energy_of_adding_the_first_eV": {"r²SCAN+rVV10": -0.42, "rev-vdW-DF2": 0.03, "optB88-vdW": -0.05, "spread": "0.45 eV (107%)"}, "notes_on_the_results": {"doubts": ["By r²SCAN+rVV10 this form wouldn't be taken up in 100 s at 100 Pa and then stay for a second, between 100 and 300 °C, so the layer may not form.", "At 200 °C, with the inhibitor at 100 Pa and what it gives off at 0.1 Pa, this layer's free energy is about 1.4 eV a cell above that of the clean face, by r²SCAN+rVV10 and a lone molecule's thermal terms. So it would fill only with more of the inhibitor, or less of that gas."]}}, "HfO₂": {"form": "a layer of SiC₄H₁₂N from SiMe₂(NMe₂)₂, held by Si–O bonds, in place of some of the face's H (SiMe₂(NMe₂)₂ + H* → SiC₄H₁₂N* + C₂H₇N)", "molecules_in_the_cell": 2, "molecules_per_nm2": 1.7, "height_Å": 3.8, "bonds_to_the_face": {"Si–O": {"for_each_molecule": 1.0, "mean_Å": 1.63}}, "hydrogen_bonds": {"the face's O–H to its N": {"for_each_molecule": 1.0, "mean_Å": 1.73}}, "share_of_the_face_hidden_from_above": 0.65, "widest_opening_from_above_Å": 3.9, "widest_opening_with_one_missing_Å": 8.4, "face's_protons_left_in_the_cell": {"O–H": 6}, "energy_of_adding_the_first_eV": {"r²SCAN+rVV10": -1.39, "rev-vdW-DF2": -1.26, "optB88-vdW": -1.4, "HSE06-D3(BJ)": -1.47, "ωB97M-V": -1.35, "spread": "0.21 eV (15%)"}, "loss_by_heat": {"equation": "C₄H₁₂NOSi* + H* → C₄H₁₃NOSi", "note": "In r²SCAN+rVV10 its top is crossed far faster than this, and the rate is set by the escape of what leaves.", "reaction_energy_with_the_by_product_adsorbed_eV": {"r²SCAN+rVV10": 0.96, "rev-vdW-DF2": 1.02, "optB88-vdW": 0.99, "HSE06-D3(BJ)": 0.99, "ωB97M-V": 0.86, "spread": "0.16 eV (17%)"}, "reaction_energy_with_the_by_product_in_the_gas_eV": {"r²SCAN+rVV10": 2.64, "rev-vdW-DF2": 2.44, "optB88-vdW": 2.71, "HSE06-D3(BJ)": 2.67, "ωB97M-V": 2.68, "spread": "0.27 eV (10%)"}, "vibrations": "calculated", "log10_rate_per_molecule_per_second": {"r²SCAN+rVV10": [-11.4, -5.6, -1.7], "rev-vdW-DF2": [-9.0, -3.6, 0.0], "optB88-vdW": [-12.2, -6.2, -2.2], "HSE06-D3(BJ)": [-11.7, -5.9, -1.9], "ωB97M-V": [-11.9, -6.0, -2.0], "spread": [3.2, 2.6, 2.2]}}, "loss_by_H₂O": {"equation": "C₄H₁₂NOSi* + H₂O → C₄H₁₃NOSi + OH*", "note": "In r²SCAN+rVV10 its top is crossed far faster than this, and the rate is set by the escape of what leaves.", "reaction_energy_with_the_by_product_adsorbed_eV": {"r²SCAN+rVV10": -0.1, "rev-vdW-DF2": -0.01, "optB88-vdW": -0.12, "HSE06-D3(BJ)": -0.01, "ωB97M-V": -0.11, "spread": "0.11 eV (110%)"}, "reaction_energy_with_the_by_product_in_the_gas_eV": {"r²SCAN+rVV10": 0.99, "rev-vdW-DF2": 0.94, "optB88-vdW": 1.13, "HSE06-D3(BJ)": 1.14, "ωB97M-V": 1.01, "spread": "0.20 eV (20%)"}, "vibrations": "calculated", "log10_rate_per_molecule_per_second": {"r²SCAN+rVV10": [-3.0, -0.9, 0.6], "rev-vdW-DF2": [-2.5, -0.4, 0.9], "optB88-vdW": [-4.8, -2.3, -0.6], "HSE06-D3(BJ)": [-4.9, -2.4, -0.7], "ωB97M-V": [-3.3, -1.1, 0.4], "spread": [2.4, 2.0, 1.6]}}}}, "precursor_on_a_full_layer": {"Cu(111)": "It wasn't calculated, since this layer isn't shown to stay at any of these temperatures, by any of the methods.", "HfO₂": {"cell": "1.19 nm², with 139 atoms in the slab and its layer, 1×1 k-points and a cutoff of 540 eV", "not_searched": ["The clean face's reaction HfCpCl₃ → Hf(C₅H₅)Cl₂* + Cl* wasn't searched here."], "whole_molecule": {"held_by": "no bond or hydrogen bond, going by distances", "shortest_distances_Å": {"its Cl to the face's H": 2.77}, "height_of_its_Hf_above_the_undisturbed_layer's_highest_heavy_atom_Å": 0.9, "bader_charge_of_the_bound_molecule_e": 0.0, "binding_energy_eV": {"r²SCAN+rVV10": -0.55, "rev-vdW-DF2": -0.49, "optB88-vdW": -0.73, "HSE06-D3(BJ)": -0.75, "ωB97M-V": -0.65, "spread": "0.26 eV (47%)"}, "vibrations": "estimated", "desorption": {"log10_rate_constant_per_second": {"r²SCAN+rVV10": [12.5, "at once", "at once"], "rev-vdW-DF2": ["at once", "at once", "at once"], "optB88-vdW": [10.4, 11.8, 12.7], "HSE06-D3(BJ)": [10.2, 11.7, 12.6], "ωB97M-V": [11.3, 12.6, "at once"]}}}, "other_reactions": [{"equation": "O–H* + HfCpCl₃ → O–HfCl₃* + CpH", "r²SCAN+rVV10": {"reaction_energy_with_the_by_product_in_the_gas_eV": -0.15}}, {"equation": "O–[C₄H₁₂NSi]* + HfCpCl₃ → O–Hf(C₅H₅)Cl₂* + [C₄H₁₂NSi]Cl, where the inhibitor's group is in square brackets", "doubts": ["Some of these results are doubtful; see the notes after them."], "r²SCAN+rVV10": {"reaction_energy_with_the_by_product_in_the_gas_eV": 0.33}, "notes_on_the_results": {"doubts": ["Its saddle wasn't followed down to the reactants and the products."]}}]}}, "precursor_on_a_layer_with_one_molecule_missing": {"Cu(111)": "It wasn't calculated, since this layer isn't shown to stay at any of these temperatures, by any of the methods.", "HfO₂": {"cell": "1.19 nm², with 122 atoms in the slab and its layer, 1×1 k-points and a cutoff of 540 eV", "doubts": ["Some of these results are doubtful; see the notes after them."], "not_searched": ["The clean face's reaction HfCpCl₃ → Hf(C₅H₅)Cl₂* + Cl* wasn't searched here."], "whole_molecule": {"held_by": "bonding of its Hf to the face's O, bonding of its Cl to the face's Hf and hydrogen bonding of its Cl to the face's H", "shortest_distances_Å": {"its Cl to the face's H": 2.1, "its Cl to the face's Hf": 3.04, "its Hf to the face's O": 2.02}, "height_of_its_Hf_above_the_undisturbed_layer's_highest_heavy_atom_Å": -3.0, "bader_charge_of_the_bound_molecule_e": -0.15, "binding_energy_eV": {"r²SCAN+rVV10": -1.31, "rev-vdW-DF2": -0.98, "optB88-vdW": -1.31, "HSE06-D3(BJ)": -1.63, "ωB97M-V": -1.43, "spread": "0.65 eV (50%)"}, "vibrations": "estimated", "desorption": {"log10_prefactor_per_second_at_250_C": 18.9, "log10_rate_constant_per_second": {"r²SCAN+rVV10": [4.3, 7.1, 9.0], "rev-vdW-DF2": [8.3, 10.3, 11.7], "optB88-vdW": [4.3, 7.1, 9.0], "HSE06-D3(BJ)": [0.5, 4.0, 6.4], "ωB97M-V": [2.9, 6.0, 8.0], "spread": [7.8, 6.3, 5.3]}}}, "other_reactions": [{"equation": "O–H* + HfCpCl₃ → O–HfCl₃* + CpH", "doubts": ["Some of these results are doubtful; see the notes after them."], "r²SCAN+rVV10": {"reaction_energy_with_the_by_product_in_the_gas_eV": -0.67}, "notes_on_the_results": {"doubts": ["Its saddle wasn't followed down to the reactants and the products.", "Other bonds changed too, or an inhibitor was pushed up, and the energies include that."]}}, {"equation": "O–[C₄H₁₂NSi]* + HfCpCl₃ → O–Hf(C₅H₅)Cl₂* + [C₄H₁₂NSi]Cl, where the inhibitor's group is in square brackets", "r²SCAN+rVV10": {"reaction_energy_with_the_by_product_in_the_gas_eV": 0.31}}], "notes_on_the_results": {"doubts": ["Other bonds changed too, or an inhibitor was pushed up, and the energies include that."]}}}, "comparison": {"about": "These are calculated steps on ideal slabs, and no forecast of whether or where a film grows, even where the methods agree. A rule that we built on such steps called 22 of 50 published cases of selective deposition rightly (44%), where always saying “no selectivity” gets 25. What follows comes from the same states as the rates above. The precursor's uptake is how often an empty site gains it for at least a second. Where the bound molecule stays that long, every collision is assumed to count, less any that a calculated saddle before that state turns back. Otherwise it's the collisions times the chance of its likeliest reaction that leaves its central atom there. It has a range where a product can fall back or carry that atom off, or where the whole molecule, if it ignored its neighbours, would fill most sites but leaves within a second, as the further step that uses that state up takes a second or no time. Where r²SCAN+rVV10 has a by-product leave within that second, its calculated exit is the further step, and gives no range. By our own criterion the inhibitor stays where a lone molecule takes the layer's form within 100 s at 100 Pa, and then can't return to the gas within a second. A form that loses an H to a metal, or an acidic one to a bare metallic nitride's N or a metal's adsorbed O (whose hop to the metal is assumed), stays instead unless it's over 0.2 eV uphill in free energy, with that H adsorbed or gone as H₂ at 0.1 Pa, and always where we lack the H's energy. The layer is then taken to be complete, unless heat removes one of its molecules, or takes one over the top of a scission on a metal (other than a β hydrogen's), within a second, which may only thin it, and the precursor then has no rate. Nor has it where a form that wouldn't last crosses such a top, or loses one of two fragments other than H, sooner than it returns to the gas. Otherwise, where no form stays the surface is taken to be clean, though a few molecules may still break there, and where only another form does, whose layer wasn't calculated, the precursor has no rate. A layer is full by our own cut-off on what a further molecule gains, and a missing molecule's site is as it was before the inhibitor came. Further bonds, cross-links and reactions of a molecule's leftover ligands are left out, and only a few sorts of loss were searched. A form that has given off a by-product is assumed not to return, though on a hydroxylated oxide it might, by taking a neighbouring OH's proton.", "the_inhibitor's_fate": {"Cu(111)": {"r²SCAN+rVV10": ["has no known fate (its layer's energies and a lone molecule's disagree)", "doesn't stay", "doesn't stay"], "rev-vdW-DF2": ["doesn't stay", "doesn't stay", "doesn't stay"], "optB88-vdW": ["doesn't stay", "doesn't stay", "doesn't stay"]}, "HfO₂": {"r²SCAN+rVV10": ["stays", "stays", "stays"], "rev-vdW-DF2": ["stays", "stays", "stays"], "optB88-vdW": ["stays", "stays", "stays"], "HSE06-D3(BJ)": ["stays", "stays", "stays"], "ωB97M-V": ["stays", "stays", "stays"]}}, "log10_of_the_precursor's_uptake_on_Cu(111)_over_that_on_HfO₂": {"without the inhibitor": {"r²SCAN+rVV10": ["-2.9 to 0.0", "-5.7 to 0.0", "-7.6 to 0.0"], "rev-vdW-DF2": ["-9.6 to -0.1", "-11.2 to -0.6", "-12.2 to -1.3"], "optB88-vdW": ["-8.9 to 0.0", "-10.6 to -0.3", "-11.7 to -0.8"], "spread": [6.7, 5.5, 4.6]}}, "at_250_C": {"the inhibitor": "By r²SCAN+rVV10, on Cu(111) the inhibitor doesn't stay, and on HfO₂ it stays. On HfO₂ H₂O removes a better-held molecule of the layer in about 10^1 s (C₄H₁₂NOSi* + H₂O → C₄H₁₃NOSi + OH*, +1.0 eV). What that leaves can differ from the calculated gap. On HfO₂ one more molecule would still lower the free energy, by about 0.7 eV, so a real layer may be denser, and may block better. On HfO₂ each of its molecules keeps a reactive group on its Si, whose further reactions are left out. The film's own surface is like HfO₂, so in this model further doses of the inhibitor would fare on the film as they do there.", "without the inhibitor": "By r²SCAN+rVV10, on Cu(111) the precursor is taken up by reacting (HfCpCl₃ → Hf(C₅H₅)Cl₂* + Cl*), at about 10^-2 s⁻¹, or at about 10^4 s⁻¹ if that product, which can fall back, is used up at once. On HfO₂ the precursor binds by 2.4 eV and stays, and is assumed to be taken up at every collision, which is an upper limit, as any barrier on its way in is left out. Its calculated uptake is left undecided between the two by all 3 methods."}}, "run_times": {"about": "Measured hours of all the calculations that this pair draws on, most of which other records share. A card is a GPU.", "programs": ["dft", "dft", "PET-MAD-S 1.6.0", "dft-python", "simple-dftd3 1.7"], "r²SCAN+rVV10": {"core_hours": 1299.69}, "rev-vdW-DF2": {"core_hours": 74.11}, "optB88-vdW": {"core_hours": 86.77}, "HSE06-D3(BJ)": {"core_hours": 104.54, "card_hours": 0.28}, "ωB97M-V": {"core_hours": 371.14, "card_hours": 0.52}, "searches, and other runs": {"core_hours": 658.34, "card_hours": 0.29}}}